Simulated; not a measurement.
{"formula": "Ca0.754Mg0.246O", "space_group": "Fm-3m", "property": "random alloy", "of": {"alloy": "Ca1-xMgxO", "x": 0.246}, "method": {"name": "r²SCAN on a special quasirandom cell of 130 atoms, at 0 K and without the entropy of mixing; the gap is HSE06's without spin–orbit coupling, self-consistent on one k-point, plus what a dense mesh adds in the end members, and with degenerate band edges averaged", "program": "The DFT code, and icet 4.0 for the arrangement", "known_error": "In our tests on four oxides of alkali or alkaline-earth metals to which it gave over 4 eV, HSE06 was 1.0 to 1.7 eV narrower than the measured band gap; in 15 alloys, mostly of tetrahedral semiconductors, its bowing was 0.2 eV off on average."}, "notes": ["The distances are means over each shared site's 6 nearest atoms.", "The formation energy is relative to fcc Ca, hcp Mg and O₂ molecules.", "Our list of phases has no other structure of this formula, so none was compared.", "In hindsight, the tests on four oxides probably overstate HSE06's error by about a fifth, since for Li₂O and CaO they set its indirect gap against a measured one that is probably direct. With its direct gaps for those two, HSE06 is about 0.8 to 1.35 eV too narrow."], "structure": {"cell": {"a": 4.672}, "sites": [[{"Ca": 0.754, "Mg": 0.246}, "4a", 0, 0, 0], ["O", "4b", 0.5, 0.5, 0.5]], "relaxed_in": "r²SCAN", "starting_structure": "one between the relaxed CaO and MgO, both begun in the structure of CaO, which is a measured one from the Crystallography Open Database"}, "values": {"band_gap_eV": 5.68, "band_gap_with_spin_orbit_eV": 5.67, "gap_type": "indirect", "valence_top_at": "Γ", "conduction_bottom_at": "X", "least_direct_gap_eV": 5.86, "bowing_at_this_x_eV": 5.39, "end_members_gaps_in_this_structure_eV": {"CaO": 5.31, "MgO": 6.54}, "mixing_energy_meV_per_atom": 75.4, "interaction_parameter_eV_per_shared_site": 0.813, "formation_energy_eV_per_atom": -3.083, "density_g_per_cm3": 3.4, "volume_Å3_per_atom": 12.75, "volume_above_vegards_law_percent": 1.5, "mean_nearest_neighbour_distances_Å": {"Ca–O": 2.36, "Mg–O": 2.26}}, "ground_state": {"method": "r²SCAN", "program": "dft", "energy_above_hull_meV_per_atom": 75}, "notes_on_the_results": {"notes": ["The bowing is of the gap from Γ to X, which is 5.31 eV in CaO and 10.88 in MgO.", "The structure is the supercell's average, in CaO's symmetry, and the atoms lie up to 0.25 Å from its sites. A learned potential took the relaxation's first steps, and DFT finished it."]}, "run_times": {"this_property": ["r²SCAN single point, 6 runs (2 atoms): from 3 s (7×7×7 k-mesh, spin-polarised) to 5 s (520 k-points) on 4 vCPUs, summing to 24 s.", "r²SCAN relaxation, 2 runs (2 atoms): 4 s (8×8×8 k-mesh, 5 steps) and 5 s (7×7×7 k-mesh, 4 steps) on 4 vCPUs.", "r²SCAN relaxation (130 atoms, 2×2×2 k-mesh, 4 steps): 98 s on 16 vCPUs (AMD EPYC).", "r²SCAN single point with band energies, 6 runs (2 atoms): from 2 s (7×7×7 k-mesh, bands at 73 k-points) to 4 s (65 k-points, bands at 2 k-points) on 4 vCPUs, summing to 20 s.", "r²SCAN single point with band energies (130 atoms, 1 k-point, bands at 4 k-points): 30 s on 16 vCPUs (AMD EPYC).", "The learned potential PET-MAD, first guess at the structure, which DFT may not use (2 atoms): 13 s on 4 vCPUs (AMD EPYC).", "The learned potential PET-MAD, relaxations of the shaken end members, with the choice of their supercell (130 atoms): 45 s on 4 vCPUs (AMD EPYC).", "HSE06 single point with band energies, 4 runs (2 atoms, bands at 2 k-points): from 4 s (7×7×7 k-mesh) to 6 s (65 k-points) on 16 vCPUs (AMD EPYC), summing to 20 s.", "icet and the learned potential PET-MAD, search for a special quasirandom structure, and its relaxation to start DFT from (130 atoms): 1.7 min on 4 vCPUs (AMD EPYC).", "r²SCAN+SOC single point with band energies, 2 runs (2 atoms, 65 k-points, bands at 2 k-points): 4 s each on 4 vCPUs (AMD EPYC).", "HSE06 single point with unfolded bands (130 atoms, 1 k-point, bands at 2 k-points): 24 min on 16 vCPUs (AMD EPYC).", "Together these used 7.3 vCPU-hours.", "Its runs, timed or not, include those on its pure end members."]}}